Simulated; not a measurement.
{"material": "Ga on InGaAs₂(001)", "family": "semiconductors under one contact", "design": {"semiconductor": "InGaAs2", "face": "(001)", "contact": "Ga"}, "name": "Ga on InGaAs₂(001)", "semiconductor": "InGaAs2", "semiconductor_face": "(001)", "contact": "Ga", "contact_structure": "α-gallium", "contact_space_group": "Cmce", "spin": "none, so any magnetic order is left out", "terminating_element": null, "segregated_element": null, "method": "Periodic cells of alternating semiconductor and contact, each with two interfaces and its own orientation of the contact, which takes the strain. The learned potential PET-MAD chose each cell's endings and arrangement. Our DFT code then relaxed all but the semiconductor's middle in r²SCAN (PAW, 480 eV). A barrier joins r²SCAN's Fermi level to the bulk's HSE06 band edges through the electrostatic potential in that middle, with spin–orbit coupling in the valence edge. It and the interface energy are means of the cell's two interfaces. The interface energy is against the bulk semiconductor and the strained contact, whose strain energy is the learned potential's, at the chemical potentials given, which are in the middle of any range that is left free, and against the pure element for any added atoms. That with no reservoir has each cell at the potentials that favour it least, of those that the two crystals allow with the difference between the two mixed elements held as given. A relaxation has settled once its forces are under 0.12 eV/Å and the next step promises under 0.03 eV, or once they are under 0.35 eV/Å and two steps have gained under 0.03 eV.", "check_against_measurements": {"summary": "The calculated electron barriers were compared with 84 published values, for cleanly laid metals and a few silicides on 16 semiconductors, and their difference between two semiconductors under one contact was 0.42 eV off (root mean square), or 0.38 eV without two partly finished cases. Diamond, SiC, GaN and ZnO were then set aside, as their barriers had been 0.6 to 1.2 eV off in separate checks of changing the contact, and on the other eleven it was 0.30 eV off, against 0.58 eV for predicting none, with barriers that were 0.16 eV too low on average, and nearly 0.4 eV on ZnS, ZnTe and CdTe. The difference between two contacts on one III–V crystal was worse than predicting none, and so was that between two nitrides or other such compounds on Si or Ge. On Ge, counting a later comparison, six of the seven contacts that were calculated under 0.35 eV measure 0.49 to 0.60. The ordered alloys, InAs, GaSb, AlSb, AlP, BP, BAs, BeTe, CdSe, the polar faces of CdS, compound contacts on any of these but Si and Ge, hole barriers, interface energies and the effect of changing the face are unchecked.", "properties": {"electron barrier": {"bar": "missed, with an error in a change of 0.42 eV, against a bar of 0.40 and 1.50 for predicting no change, once two partly finished cases are counted", "least_change_taken_as_resolved": "0.45 eV"}}, "failed": {"a barrier's change between two contacts on one III–V crystal": "an error in a change of 0.22 eV, against a bar of 0.40 and 0.17 for predicting no change", "a barrier's change between two nitrides or other such compounds on Si or Ge": "an error in a change of 0.36 eV, against a bar of 0.40 and 0.26 for predicting no change"}}, "notes": ["arsenic's chemical potential is against its layers as r²SCAN relaxed them, which lie much further apart than in grey arsenic", "every interface is clean and at 0 K; the search lets the outer 3 to 4 Å of each crystal mix, which for a reactive metal can take up most or all of the contact, as that may be only 11 Å thick", "the search is short and can miss the lowest arrangement, and the barriers have no image lowering or band bending", "the k-mesh is shifted to leave out the zone's centre, so states at a band's very edge aren't sampled; a negative barrier means that the Fermi level lies in the band, and its size is rough", "VASP supplied the band edges' small steps from the k-mesh to the true extrema, and the spin–orbit shift", "the two mixed elements' chemical potentials differ as the energies of formation of InAs and GaAs do, or as nearly as the contact allows", "InGaAs₂ is an ordered crystal, which stands for the alloy with equal parts"], "caution": "Some of these results are doubtful; see the notes after them.", "electron_barrier_eV": 0.09, "hole_barrier_eV": 0.43, "hse06_band_gap_eV": 0.52, "interface_energy_J_per_m2": 0.59, "interface_energy_with_no_reservoir_J_per_m2": 0.59, "values_are": "means over the cells", "cells_without_a_result": 0, "barrier_standard_error_eV": 0.07, "barrier_standard_error_is": "from the 0.14 eV by which such a contact's cells usually scatter", "chemical_potentials_against_the_elements_eV": {"In": 0.0, "Ga": 0.0, "As": -0.79}, "cells": [{"contact_face": "(010)", "contact_strains_percent": [4.0, 2.7], "area_angstrom2": 86.3, "formula": "As40Ga77In25", "electron_barrier_eV": 0.12, "hole_barrier_eV": 0.4, "interface_energy_J_per_m2": 0.66, "rough_electron_barriers_at_the_semiconductors_upper_and_lower_faces_from_the_field_in_its_middle_eV": [0.03, 0.2], "k_mesh": [4, 4, 1], "largest_force_eV_per_angstrom": 0.078, "relaxation_settled": true, "thickest_mixed_layer_angstrom": 0.0, "contact_atoms": 57, "contact_atoms_over_3.6_angstrom_from_the_semiconductors": 30, "structure_from_the_learned_potential": {"lattice_angstrom": [[4.154, 8.308, 0.0], [-8.308, 4.154, 0.0], [-4.893, 0.037, 38.772]], "species": ["Ga", "Ga", "Ga", "Ga", "Ga", "Ga", "Ga", "Ga", "Ga", "Ga", "In", "Ga", "Ga", "Ga", "In", "In", "In", "In", "Ga", "Ga", "As", "As", "As", "As", "As", "Ga", "Ga", "Ga", "Ga", "Ga", "As", "As", "As", "As", "As", "In", "In", "In", "In", "In", "As", "As", "As", "As", "As", "Ga", "Ga", "Ga", "Ga", "Ga", "As", "As", "As", "As", "As", "In", "In", "In", "In", "In", "As", "As", "As", "As", "As", "Ga", "Ga", "Ga", "Ga", "Ga", "As", "As", "As", "As", "As", "In", "In", "In", "In", "In", "As", "As", "As", "As", "As", "Ga", "Ga", "Ga", "Ga", "Ga", "As", "As", "As", "As", "As", "Ga", "In", "In", "In", "In", "Ga", "In", "Ga", "Ga", "Ga", "Ga", "Ga", "Ga", "Ga", "Ga", "Ga", "Ga", "Ga", "Ga", "Ga", "Ga", "Ga", "Ga", "Ga", "Ga", "Ga", "Ga", "Ga", "Ga", "Ga", "Ga", "Ga", "Ga", "Ga", "Ga", "Ga", "Ga", "Ga", "Ga", "Ga", "Ga", "Ga", "Ga", "Ga", "Ga", "Ga", "Ga"], "cartesian_positions_angstrom": [[-2.001, 1.604, -13.902], [-4.369, 5.606, -13.747], [-4.329, 8.256, -13.475], [-0.36, 3.7, -13.549], [-8.052, 4.465, -13.513], [-2.434, 10.392, -13.555], [0.053, 8.063, -13.479], [-6.555, 6.664, -12.753], [-1.863, 5.998, -13.293], [-4.194, 3.009, -13.491], [1.649, 5.66, -13.093], [-2.086, 8.346, -11.974], [-2.32, 3.721, -11.85], [-6.021, 4.288, -11.843], [2.294, 8.146, -11.521], [-6.263, 6.978, -10.102], [-2.108, 6.091, -10.287], [-2.041, 10.418, -10.217], [2.113, 5.675, -10.088], [-2.054, 2.1, -9.987], [0.072, 6.196, -8.754], [-4.168, 6.267, -8.657], [-4.206, 10.364, -8.695], [-4.086, 2.07, -8.643], [-0.049, 2.118, -8.626], [-4.177, 4.171, -7.291], [-4.103, 8.321, -7.262], [-0.02, -0.002, -7.312], [-0.032, 4.19, -7.26], [0.034, 8.274, -7.32], [-6.252, 4.148, -5.938], [2.085, 4.156, -5.929], [2.081, 8.3, -5.926], [-2.104, 4.169, -5.912], [-2.03, 8.304, -5.925], [-2.077, 10.385, -4.323], [-6.231, 6.231, -4.323], [2.077, 6.231, -4.323], [-2.077, 2.077, -4.323], [-2.077, 6.231, -4.323], [-4.154, 2.077, -2.726], [-4.154, 6.231, -2.726], [-4.154, 10.385, -2.726], [0.0, 2.077, -2.726], [0.0, 6.231, -2.726], [-4.154, 4.154, -1.363], [-4.154, 8.308, -1.363], [0.0, 0.0, -1.363], [0.0, 4.154, -1.363], [0.0, 8.308, -1.363], [-6.231, 4.154, 0.0], [2.077, 4.154, 0.0], [2.077, 8.308, 0.0], [-2.077, 4.154, 0.0], [-2.077, 8.308, 0.0], [-2.077, 10.385, 1.597], [-6.231, 6.231, 1.597], [2.077, 6.231, 1.597], [-2.077, 2.077, 1.597], [-2.077, 6.231, 1.597], [-4.154, 2.077, 3.195], [-4.154, 6.231, 3.195], [-4.154, 10.385, 3.195], [0.0, 2.077, 3.195], [0.0, 6.231, 3.195], [-4.154, 4.154, 4.557], [-4.154, 8.308, 4.557], [0.0, 0.0, 4.557], [0.0, 4.154, 4.557], [0.0, 8.308, 4.557], [-6.23, 4.141, 5.922], [2.081, 4.158, 5.929], [2.077, 8.307, 5.931], [-2.08, 4.15, 5.929], [-2.077, 8.3, 5.931], [-6.226, 6.222, 7.5], [-2.093, 2.076, 7.526], [-2.08, 10.378, 7.522], [-2.089, 6.223, 7.528], [2.086, 6.235, 7.53], [0.01, 2.059, 9.097], [-4.141, 10.373, 9.147], [-4.173, 6.218, 9.137], [-0.004, 6.218, 9.12], [-4.169, 2.089, 9.146], [-4.167, 8.285, 10.5], [-0.024, 8.302, 10.468], [0.018, 4.121, 10.454], [0.03, 0.008, 10.479], [-4.16, 4.161, 10.531], [-2.094, 8.275, 11.879], [2.079, 8.27, 11.821], [-6.249, 8.31, 11.899], [-2.03, 4.14, 11.838], [-6.243, 4.226, 11.942], [1.988, 6.24, 13.128], [-2.302, 10.392, 13.454], [-1.864, 6.201, 13.528], [-2.056, 2.056, 13.448], [-6.212, 6.284, 13.688], [0.573, 6.812, 15.142], [-4.618, 10.072, 15.251], [-4.307, 2.771, 15.14], [-3.838, 5.288, 15.204], [-0.112, 2.376, 15.365], [-1.287, 8.686, 15.545], [-4.941, 7.471, 16.13], [-7.453, 4.201, 16.116], [1.483, 9.152, 15.991], [-0.959, 4.758, 15.955], [1.304, 3.158, 17.664], [-2.788, 5.454, 17.707], [3.349, 7.09, 17.836], [-0.546, 9.849, 17.856], [-1.018, 1.66, 17.876], [-5.136, 4.08, 17.418], [0.935, 5.865, 17.639], [-2.796, 8.152, 17.626], [-4.941, 6.17, 19.209], [-0.58, 4.165, 19.25], [-2.824, 10.332, 19.212], [1.204, 8.242, 18.962], [-7.23, 4.719, 19.04], [-2.993, 3.088, 19.174], [-5.132, 8.846, 19.067], [-1.071, 6.825, 19.226], [0.356, 1.054, 21.426], [-3.793, 3.232, 21.559], [2.418, 5.3, 21.416], [-1.816, 7.301, 21.59], [2.022, 7.992, 21.334], [-2.012, 10.04, 21.553], [0.175, 3.771, 21.663], [-4.115, 5.907, 21.612], [-5.909, 4.168, 22.842], [-1.753, 2.088, 22.722], [-3.928, 8.443, 22.827], [0.329, 6.317, 22.782], [-4.211, 11.202, 22.779], [0.061, 9.024, 22.823], [-6.126, 6.914, 23.03], [-1.957, 4.877, 22.964]]}, "structure_relaxed_in_r2scan": {"lattice_angstrom": [[4.154, 8.308, 0.0], [-8.308, 4.154, 0.0], [-4.816, 0.063, 38.832]], "species": ["Ga", "Ga", "Ga", "Ga", "Ga", "Ga", "Ga", "Ga", "Ga", "Ga", "In", "Ga", "Ga", "Ga", "In", "In", "In", "In", "Ga", "Ga", "As", "As", "As", "As", "As", "Ga", "Ga", "Ga", "Ga", "Ga", "As", "As", "As", "As", "As", "In", "In", "In", "In", "In", "As", "As", "As", "As", "As", "Ga", "Ga", "Ga", "Ga", "Ga", "As", "As", "As", "As", "As", "In", "In", "In", "In", "In", "As", "As", "As", "As", "As", "Ga", "Ga", "Ga", "Ga", "Ga", "As", "As", "As", "As", "As", "In", "In", "In", "In", "In", "As", "As", "As", "As", "As", "Ga", "Ga", "Ga", "Ga", "Ga", "As", "As", "As", "As", "As", "Ga", "In", "In", "In", "In", "Ga", "In", "Ga", "Ga", "Ga", "Ga", "Ga", "Ga", "Ga", "Ga", "Ga", "Ga", "Ga", "Ga", "Ga", "Ga", "Ga", "Ga", "Ga", "Ga", "Ga", "Ga", "Ga", "Ga", "Ga", "Ga", "Ga", "Ga", "Ga", "Ga", "Ga", "Ga", "Ga", "Ga", "Ga", "Ga", "Ga", "Ga", "Ga", "Ga", "Ga", "Ga"], "cartesian_positions_angstrom": [[-2.299, 1.51, -13.824], [-4.405, 5.652, -14.022], [-4.281, 8.257, -13.498], [-0.374, 3.482, -13.665], [-8.143, 4.762, -13.62], [-2.045, 10.082, -13.851], [0.023, 7.904, -13.499], [-6.445, 6.762, -12.761], [-1.84, 5.881, -13.317], [-4.19, 3.254, -13.384], [1.659, 5.58, -13.027], [-2.044, 8.301, -11.983], [-2.189, 3.722, -11.817], [-6.278, 4.298, -11.88], [2.33, 8.146, -11.515], [-6.27, 6.914, -10.102], [-2.114, 6.055, -10.288], [-2.054, 10.396, -10.269], [2.11, 5.665, -10.051], [-2.023, 2.1, -9.966], [0.058, 6.208, -8.727], [-4.166, 6.266, -8.638], [-4.19, 10.358, -8.672], [-4.095, 2.073, -8.659], [-0.034, 2.102, -8.579], [-4.18, 4.163, -7.293], [-4.098, 8.32, -7.25], [-0.014, -0.022, -7.289], [-0.033, 4.188, -7.244], [0.025, 8.282, -7.319], [-6.246, 4.146, -5.925], [2.088, 4.159, -5.92], [2.074, 8.303, -5.922], [-2.112, 4.167, -5.909], [-2.03, 8.308, -5.912], [-2.077, 10.385, -4.323], [-6.231, 6.231, -4.323], [2.077, 6.231, -4.323], [-2.077, 2.077, -4.323], [-2.077, 6.231, -4.323], [-4.154, 2.077, -2.726], [-4.154, 6.231, -2.726], [-4.154, 10.385, -2.726], [0.0, 2.077, -2.726], [0.0, 6.231, -2.726], [-4.154, 4.154, -1.363], [-4.154, 8.308, -1.363], [0.0, 0.0, -1.363], [0.0, 4.154, -1.363], [0.0, 8.308, -1.363], [-6.231, 4.154, 0.0], [2.077, 4.154, 0.0], [2.077, 8.308, 0.0], [-2.077, 4.154, 0.0], [-2.077, 8.308, 0.0], [-2.077, 10.385, 1.597], [-6.231, 6.231, 1.597], [2.077, 6.231, 1.597], [-2.077, 2.077, 1.597], [-2.077, 6.231, 1.597], [-4.154, 2.077, 3.195], [-4.154, 6.231, 3.195], [-4.154, 10.385, 3.195], [0.0, 2.077, 3.195], [0.0, 6.231, 3.195], [-4.154, 4.154, 4.557], [-4.154, 8.308, 4.557], [0.0, 0.0, 4.557], [0.0, 4.154, 4.557], [0.0, 8.308, 4.557], [-6.23, 4.143, 5.913], [2.079, 4.156, 5.922], [2.075, 8.31, 5.923], [-2.081, 4.151, 5.92], [-2.078, 8.305, 5.923], [-6.226, 6.22, 7.499], [-2.092, 2.078, 7.523], [-2.076, 10.383, 7.52], [-2.09, 6.225, 7.519], [2.079, 6.234, 7.523], [0.007, 2.054, 9.089], [-4.146, 10.379, 9.126], [-4.17, 6.222, 9.125], [-0.01, 6.22, 9.107], [-4.165, 2.092, 9.139], [-4.162, 8.296, 10.482], [-0.026, 8.302, 10.464], [0.008, 4.123, 10.439], [0.009, 0.001, 10.476], [-4.156, 4.167, 10.522], [-2.095, 8.305, 11.86], [2.062, 8.247, 11.818], [-6.246, 8.334, 11.851], [-2.033, 4.13, 11.824], [-6.255, 4.235, 11.914], [1.974, 6.224, 13.175], [-2.236, 10.419, 13.478], [-1.914, 6.206, 13.486], [-2.034, 2.028, 13.439], [-6.286, 6.316, 13.625], [0.485, 6.684, 15.139], [-4.574, 10.045, 15.3], [-4.237, 2.736, 15.179], [-3.781, 5.294, 15.232], [-0.167, 2.362, 15.357], [-1.354, 8.62, 15.53], [-5.026, 7.391, 16.079], [-7.472, 4.27, 16.161], [1.466, 8.965, 16.062], [-1.007, 4.67, 16.046], [1.352, 3.202, 17.712], [-2.8, 5.47, 17.775], [3.353, 7.137, 17.844], [-0.644, 9.91, 17.747], [-0.948, 1.713, 17.849], [-5.132, 4.177, 17.39], [1.019, 5.878, 17.621], [-2.881, 8.161, 17.626], [-4.922, 6.241, 19.297], [-0.552, 4.203, 19.231], [-2.83, 10.35, 19.218], [1.159, 8.327, 18.885], [-7.184, 4.735, 19.054], [-2.997, 3.007, 19.073], [-5.154, 8.923, 19.124], [-1.03, 6.816, 19.254], [0.329, 1.034, 21.455], [-3.854, 3.265, 21.446], [2.448, 5.385, 21.495], [-1.812, 7.346, 21.608], [2.015, 8.032, 21.268], [-2.036, 10.033, 21.577], [0.217, 3.802, 21.63], [-4.06, 5.909, 21.679], [-5.915, 4.172, 22.844], [-1.828, 2.199, 22.586], [-3.964, 8.425, 22.894], [0.311, 6.341, 22.769], [-4.158, 11.168, 22.898], [0.092, 9.019, 22.796], [-6.143, 6.859, 23.043], [-1.913, 4.889, 22.994]]}}, {"contact_face": "(111)", "contact_strains_percent": [5.3, -6.1], "area_angstrom2": 103.5, "formula": "As48Ga83In30", "electron_barrier_eV": 0.05, "hole_barrier_eV": 0.47, "interface_energy_J_per_m2": 0.57, "k_mesh": [4, 2, 1], "largest_force_eV_per_angstrom": 0.066, "relaxation_settled": true, "thickest_mixed_layer_angstrom": 0.0, "contact_atoms": 59, "contact_atoms_over_3.6_angstrom_from_the_semiconductors": 32, "structure_from_the_learned_potential": {"lattice_angstrom": [[-8.308, 0.0, 0.0], [-4.154, -12.462, 0.0], [0.368, 5.474, 36.901]], "species": ["Ga", "Ga", "Ga", "Ga", "Ga", "Ga", "Ga", "Ga", "Ga", "Ga", "Ga", "Ga", "Ga", "In", "In", "Ga", "In", "In", "In", "Ga", "In", "Ga", "Ga", "As", "As", "As", "As", "As", "As", "Ga", "Ga", "Ga", "Ga", "Ga", "Ga", "As", "As", "As", "As", "As", "As", "In", "In", "In", "In", "In", "In", "As", "As", "As", "As", "As", "As", "Ga", "Ga", "Ga", "Ga", "Ga", "Ga", "As", "As", "As", "As", "As", "As", "In", "In", "In", "In", "In", "In", "As", "As", "As", "As", "As", "As", "Ga", "Ga", "Ga", "Ga", "Ga", "Ga", "As", "As", "As", "As", "As", "As", "In", "In", "In", "In", "In", "In", "As", "As", "As", "As", "As", "As", "Ga", "Ga", "Ga", "Ga", "Ga", "Ga", "As", "As", "As", "As", "As", "As", "In", "In", "In", "In", "In", "In", "Ga", "Ga", "Ga", "Ga", "Ga", "Ga", "Ga", "Ga", "Ga", "Ga", "Ga", "Ga", "Ga", "Ga", "Ga", "Ga", "Ga", "Ga", "Ga", "Ga", "Ga", "Ga", "Ga", "Ga", "Ga", "Ga", "Ga", "Ga", "Ga", "Ga", "Ga", "Ga", "Ga", "Ga", "Ga", "Ga", "Ga", "Ga", "Ga", "Ga", "Ga", "Ga"], "cartesian_positions_angstrom": [[-6.767, -7.186, -14.625], [-9.952, -9.98, -14.915], [-3.849, -3.587, -13.856], [-5.401, -13.202, -13.855], [-6.916, -1.077, -14.022], [-9.776, -4.47, -14.695], [-7.962, -10.564, -13.385], [-4.563, -7.828, -13.338], [-2.606, -6.297, -12.961], [-6.775, -8.269, -12.071], [-8.398, -2.954, -12.89], [-5.449, -10.457, -12.956], [-2.705, -0.229, -11.821], [-5.936, -3.887, -11.998], [-9.568, -8.666, -11.935], [-2.22, -3.866, -11.863], [-9.827, -12.4, -11.745], [-6.209, -6.233, -10.378], [-6.229, -10.452, -10.231], [-6.179, -2.013, -10.048], [-2.045, -6.134, -10.218], [-2.209, -2.04, -10.1], [-10.39, -10.389, -10.029], [-4.179, -2.094, -8.596], [-8.345, -2.038, -8.79], [-4.167, -6.262, -8.694], [-4.096, -10.377, -8.671], [-8.251, -6.203, -8.679], [-8.353, -10.389, -8.635], [-8.297, -8.283, -7.288], [-8.317, -4.112, -7.33], [-4.133, -8.297, -7.28], [-4.168, -4.191, -7.266], [-4.154, -0.006, -7.24], [0.011, -0.016, -7.312], [-10.369, -8.304, -5.922], [-2.07, -4.154, -5.936], [-6.219, -8.309, -5.93], [-6.256, -4.154, -5.93], [-6.243, -0.003, -5.918], [-2.055, 0.002, -5.929], [-10.385, -10.385, -4.323], [-2.077, -6.231, -4.323], [-6.231, -10.385, -4.323], [-6.231, -6.231, -4.323], [-6.231, -2.077, -4.323], [-2.077, -2.077, -4.323], [-8.308, -10.385, -2.726], [-8.308, -6.231, -2.726], [-4.154, -10.385, -2.726], [-4.154, -6.231, -2.726], [-4.154, -2.077, -2.726], [-8.308, -2.077, -2.726], [-8.308, -8.308, -1.363], [-8.308, -4.154, -1.363], [-4.154, -8.308, -1.363], [-4.154, -4.154, -1.363], [-4.154, 0.0, -1.363], [0.0, 0.0, -1.363], [-10.385, -8.308, 0.0], [-2.077, -4.154, 0.0], [-6.231, -8.308, 0.0], [-6.231, -4.154, 0.0], [-6.231, 0.0, 0.0], [-2.077, 0.0, 0.0], [-10.385, -10.385, 1.597], [-2.077, -6.231, 1.597], [-6.231, -10.385, 1.597], [-6.231, -6.231, 1.597], [-6.231, -2.077, 1.597], [-2.077, -2.077, 1.597], [-8.308, -10.385, 3.195], [-8.308, -6.231, 3.195], [-4.154, -10.385, 3.195], [-4.154, -6.231, 3.195], [-4.154, -2.077, 3.195], [-8.308, -2.077, 3.195], [-8.308, -8.308, 4.557], [-8.308, -4.154, 4.557], [-4.154, -8.308, 4.557], [-4.154, -4.154, 4.557], [-4.154, 0.0, 4.557], [0.0, 0.0, 4.557], [-10.379, -8.311, 5.932], [-2.076, -4.162, 5.926], [-6.235, -8.309, 5.926], [-6.23, -4.144, 5.926], [-6.228, -0.01, 5.93], [-2.08, -0.011, 5.926], [-2.098, -2.088, 7.525], [-10.374, -6.234, 7.53], [-6.239, -6.223, 7.512], [-6.236, -2.078, 7.542], [-10.371, -10.395, 7.524], [-6.24, -10.391, 7.512], [-4.162, -6.212, 9.103], [-8.333, -2.128, 9.125], [-4.158, -10.412, 9.089], [-4.158, -2.052, 9.158], [-8.296, -6.244, 9.153], [-8.297, -10.388, 9.152], [-4.14, -8.317, 10.403], [-8.338, -0.038, 10.437], [-4.19, -4.144, 10.482], [-8.263, -8.321, 10.518], [-8.306, -12.438, 10.552], [-8.347, -4.183, 10.532], [-10.403, -8.271, 11.8], [-2.028, -0.005, 11.915], [-6.134, -8.351, 11.863], [-6.303, -0.006, 11.84], [-6.248, -4.182, 11.892], [-2.151, -4.163, 11.899], [-10.708, -10.334, 13.368], [-5.723, -10.378, 13.544], [-6.104, -6.275, 13.475], [-1.939, -2.108, 13.52], [-2.336, -6.253, 13.486], [-6.137, -2.078, 13.464], [-8.113, -9.321, 14.858], [-8.35, -6.593, 14.917], [-4.129, -1.405, 15.175], [-8.319, -2.743, 15.292], [-4.318, -5.873, 15.486], [-3.883, -9.436, 15.558], [-9.498, -11.457, 15.564], [-6.768, -11.796, 15.708], [-7.809, -4.869, 16.748], [-10.533, -7.558, 16.147], [-3.487, -3.653, 16.273], [-5.49, -7.881, 16.731], [-6.617, -1.076, 16.265], [-8.27, -10.463, 17.563], [-7.973, -7.864, 17.175], [-11.467, -11.001, 17.408], [-0.782, -0.716, 16.95], [-5.524, -4.586, 17.746], [-9.803, -3.102, 17.569], [-4.815, -2.026, 17.858], [-5.908, -11.097, 18.253], [-3.758, -6.591, 18.267], [-7.841, -12.85, 19.392], [-6.484, -3.092, 19.913], [-9.571, -6.661, 18.868], [-4.597, -9.044, 19.049], [-8.284, -8.828, 19.639], [-11.233, -13.225, 18.979], [-2.162, -2.728, 20.134], [-5.244, -5.623, 20.197], [-9.95, -11.021, 19.578], [-1.097, -0.405, 19.996], [-4.305, -3.334, 21.208], [-7.504, -6.266, 21.082], [-2.482, -8.592, 20.403], [-6.211, -9.072, 21.142], [-4.629, 0.051, 21.73], [-8.56, -4.413, 19.409], [-10.913, -10.93, 22.041], [-0.594, -1.886, 22.224], [-3.459, -5.762, 22.089], [-8.028, -8.009, 22.946]]}, "structure_relaxed_in_r2scan": {"lattice_angstrom": [[-8.308, 0.0, 0.0], [-4.154, -12.462, 0.0], [0.267, 5.455, 36.974]], "species": ["Ga", "Ga", "Ga", "Ga", "Ga", "Ga", "Ga", "Ga", "Ga", "Ga", "Ga", "Ga", "Ga", "In", "In", "Ga", "In", "In", "In", "Ga", "In", "Ga", "Ga", "As", "As", "As", "As", "As", "As", "Ga", "Ga", "Ga", "Ga", "Ga", "Ga", "As", "As", "As", "As", "As", "As", "In", "In", "In", "In", "In", "In", "As", "As", "As", "As", "As", "As", "Ga", "Ga", "Ga", "Ga", "Ga", "Ga", "As", "As", "As", "As", "As", "As", "In", "In", "In", "In", "In", "In", "As", "As", "As", "As", "As", "As", "Ga", "Ga", "Ga", "Ga", "Ga", "Ga", "As", "As", "As", "As", "As", "As", "In", "In", "In", "In", "In", "In", "As", "As", "As", "As", "As", "As", "Ga", "Ga", "Ga", "Ga", "Ga", "Ga", "As", "As", "As", "As", "As", "As", "In", "In", "In", "In", "In", "In", "Ga", "Ga", "Ga", "Ga", "Ga", "Ga", "Ga", "Ga", "Ga", "Ga", "Ga", "Ga", "Ga", "Ga", "Ga", "Ga", "Ga", "Ga", "Ga", "Ga", "Ga", "Ga", "Ga", "Ga", "Ga", "Ga", "Ga", "Ga", "Ga", "Ga", "Ga", "Ga", "Ga", "Ga", "Ga", "Ga", "Ga", "Ga", "Ga", "Ga", "Ga", "Ga"], "cartesian_positions_angstrom": [[-6.737, -7.164, -14.621], [-9.908, -9.982, -15.06], [-3.843, -3.648, -13.932], [-5.369, -13.187, -13.874], [-6.853, -1.057, -14.08], [-9.711, -4.454, -14.7], [-8.002, -10.49, -13.421], [-4.55, -7.905, -13.355], [-2.644, -6.317, -13.004], [-6.773, -8.298, -12.102], [-8.398, -2.931, -12.883], [-5.465, -10.491, -12.942], [-2.661, -0.251, -11.799], [-5.882, -3.843, -12.009], [-9.592, -8.636, -11.915], [-2.24, -3.87, -11.865], [-9.826, -12.397, -11.817], [-6.216, -6.234, -10.404], [-6.257, -10.46, -10.226], [-6.198, -2.0, -10.046], [-2.052, -6.131, -10.235], [-2.242, -2.024, -10.076], [-10.389, -10.412, -10.038], [-4.201, -2.099, -8.562], [-8.362, -2.047, -8.769], [-4.177, -6.261, -8.687], [-4.107, -10.39, -8.668], [-8.251, -6.195, -8.678], [-8.367, -10.393, -8.614], [-8.306, -8.277, -7.291], [-8.322, -4.116, -7.323], [-4.135, -8.303, -7.289], [-4.177, -4.202, -7.26], [-4.156, -0.008, -7.227], [-0.001, -0.02, -7.311], [-10.376, -8.304, -5.918], [-2.079, -4.156, -5.928], [-6.221, -8.309, -5.93], [-6.26, -4.155, -5.92], [-6.252, -0.005, -5.913], [-2.06, 0.004, -5.913], [-10.385, -10.385, -4.323], [-2.077, -6.231, -4.323], [-6.231, -10.385, -4.323], [-6.231, -6.231, -4.323], [-6.231, -2.077, -4.323], [-2.077, -2.077, -4.323], [-8.308, -10.385, -2.726], [-8.308, -6.231, -2.726], [-4.154, -10.385, -2.726], [-4.154, -6.231, -2.726], [-4.154, -2.077, -2.726], [-8.308, -2.077, -2.726], [-8.308, -8.308, -1.363], [-8.308, -4.154, -1.363], [-4.154, -8.308, -1.363], [-4.154, -4.154, -1.363], [-4.154, 0.0, -1.363], [0.0, 0.0, -1.363], [-10.385, -8.308, 0.0], [-2.077, -4.154, 0.0], [-6.231, -8.308, 0.0], [-6.231, -4.154, 0.0], [-6.231, 0.0, 0.0], [-2.077, 0.0, 0.0], [-10.385, -10.385, 1.597], [-2.077, -6.231, 1.597], [-6.231, -10.385, 1.597], [-6.231, -6.231, 1.597], [-6.231, -2.077, 1.597], [-2.077, -2.077, 1.597], [-8.308, -10.385, 3.195], [-8.308, -6.231, 3.195], [-4.154, -10.385, 3.195], [-4.154, -6.231, 3.195], [-4.154, -2.077, 3.195], [-8.308, -2.077, 3.195], [-8.308, -8.308, 4.557], [-8.308, -4.154, 4.557], [-4.154, -8.308, 4.557], [-4.154, -4.154, 4.557], [-4.154, 0.0, 4.557], [0.0, 0.0, 4.557], [-10.378, -8.311, 5.921], [-2.075, -4.159, 5.921], [-6.235, -8.308, 5.916], [-6.23, -4.147, 5.92], [-6.227, -0.009, 5.922], [-2.08, -0.006, 5.921], [-2.09, -2.085, 7.522], [-10.36, -6.236, 7.522], [-6.236, -6.227, 7.506], [-6.226, -2.079, 7.536], [-10.358, -10.393, 7.514], [-6.234, -10.386, 7.51], [-4.15, -6.218, 9.077], [-8.319, -2.123, 9.111], [-4.141, -10.403, 9.068], [-4.151, -2.048, 9.146], [-8.287, -6.252, 9.142], [-8.292, -10.385, 9.141], [-4.13, -8.313, 10.393], [-8.325, -0.026, 10.422], [-4.176, -4.156, 10.46], [-8.256, -8.323, 10.523], [-8.29, -12.433, 10.544], [-8.33, -4.186, 10.516], [-10.404, -8.253, 11.803], [-2.007, 0.005, 11.883], [-6.118, -8.358, 11.845], [-6.287, -0.007, 11.819], [-6.225, -4.188, 11.854], [-2.131, -4.147, 11.858], [-10.67, -10.337, 13.36], [-5.765, -10.395, 13.542], [-6.1, -6.284, 13.467], [-1.956, -2.092, 13.517], [-2.251, -6.206, 13.491], [-6.126, -2.092, 13.451], [-8.088, -9.296, 14.885], [-8.303, -6.556, 14.983], [-4.103, -1.415, 15.191], [-8.307, -2.675, 15.239], [-4.299, -5.862, 15.494], [-3.916, -9.51, 15.493], [-9.469, -11.466, 15.541], [-6.74, -11.806, 15.749], [-7.81, -4.751, 16.773], [-10.591, -7.561, 16.172], [-3.498, -3.675, 16.325], [-5.476, -7.892, 16.702], [-6.618, -1.068, 16.238], [-8.304, -10.434, 17.541], [-8.012, -7.855, 17.23], [-11.384, -10.994, 17.389], [-0.744, -0.711, 16.961], [-5.544, -4.565, 17.758], [-9.806, -3.084, 17.57], [-4.869, -2.02, 17.82], [-5.94, -11.067, 18.289], [-3.796, -6.59, 18.363], [-7.899, -12.864, 19.338], [-6.55, -3.099, 19.974], [-9.616, -6.68, 18.956], [-4.563, -9.054, 19.064], [-8.253, -8.827, 19.682], [-11.253, -13.228, 19.011], [-2.173, -2.702, 20.136], [-5.291, -5.542, 20.243], [-9.982, -11.006, 19.598], [-1.147, -0.376, 20.004], [-4.305, -3.306, 21.238], [-7.53, -6.329, 21.119], [-2.463, -8.643, 20.448], [-6.167, -9.14, 21.141], [-4.688, 0.014, 21.696], [-8.589, -4.435, 19.375], [-10.937, -10.987, 22.168], [-0.68, -1.871, 22.274], [-3.526, -5.768, 22.152], [-7.96, -8.045, 23.034]]}}, {"contact_face": "(111)", "contact_strains_percent": [4.9, -5.7], "area_angstrom2": 103.5, "formula": "As54Ga88In29", "electron_barrier_eV": 0.1, "hole_barrier_eV": 0.42, "interface_energy_J_per_m2": 0.6, "k_mesh": [4, 2, 1], "largest_force_eV_per_angstrom": 0.058, "relaxation_settled": true, "thickest_mixed_layer_angstrom": 0.0, "contact_atoms": 60, "contact_atoms_over_3.6_angstrom_from_the_semiconductors": 36, "structure_from_the_learned_potential": {"lattice_angstrom": [[-4.154, 8.308, 0.0], [-8.308, -8.308, 0.0], [-4.856, -3.31, 39.033]], "species": ["Ga", "Ga", "Ga", "Ga", "Ga", "Ga", "Ga", "Ga", "Ga", "Ga", "Ga", "Ga", "Ga", "Ga", "Ga", "Ga", "Ga", "Ga", "Ga", "Ga", "Ga", "As", "As", "As", "As", "As", "As", "In", "In", "In", "In", "In", "In", "As", "As", "As", "As", "As", "As", "Ga", "Ga", "Ga", "Ga", "Ga", "Ga", "As", "As", "As", "As", "As", "As", "In", "In", "In", "In", "In", "In", "As", "As", "As", "As", "As", "As", "Ga", "Ga", "Ga", "Ga", "Ga", "Ga", "As", "As", "As", "As", "As", "As", "In", "In", "In", "In", "In", "In", "As", "As", "As", "As", "As", "As", "Ga", "Ga", "Ga", "Ga", "Ga", "Ga", "As", "As", "As", "As", "As", "As", "In", "In", "In", "In", "In", "In", "As", "As", "As", "As", "As", "As", "Ga", "Ga", "Ga", "Ga", "Ga", "Ga", "As", "As", "As", "As", "As", "As", "In", "In", "In", "In", "Ga", "In", "Ga", "Ga", "Ga", "Ga", "Ga", "Ga", "Ga", "Ga", "Ga", "Ga", "Ga", "Ga", "Ga", "Ga", "Ga", "Ga", "Ga", "Ga", "Ga", "Ga", "Ga", "Ga", "Ga", "Ga", "Ga", "Ga", "Ga", "Ga", "Ga", "Ga", "Ga", "Ga", "Ga", "Ga", "Ga", "Ga", "Ga", "Ga", "Ga", "Ga", "Ga", "Ga"], "cartesian_positions_angstrom": [[-3.74, 5.559, -17.241], [-6.359, 2.022, -15.907], [-6.425, -6.063, -16.319], [-6.14, -1.857, -16.157], [-4.652, -4.122, -16.013], [-2.118, 3.082, -15.929], [-3.917, -0.029, -15.992], [-10.119, -1.16, -16.251], [-2.019, -1.938, -16.201], [-8.355, -6.331, -14.755], [-8.207, -2.006, -14.72], [-8.551, 1.99, -14.602], [-3.977, -2.126, -14.506], [-4.16, 2.22, -14.633], [-3.93, 6.372, -14.764], [-8.301, -4.138, -13.368], [-8.403, -0.034, -13.204], [-8.32, -8.261, -13.22], [-4.062, 4.32, -13.276], [-4.181, 0.064, -13.198], [-8.27, 4.103, -13.149], [-10.436, -0.02, -11.809], [-2.089, 0.001, -11.868], [-6.249, -4.172, -11.902], [-10.325, -4.135, -11.888], [-6.15, 4.166, -11.886], [-6.273, 0.026, -11.883], [-10.388, -2.105, -10.223], [-2.095, -2.079, -10.25], [-6.206, 2.094, -10.254], [-2.069, 2.101, -10.268], [-6.233, -2.081, -10.289], [-10.389, 2.089, -10.243], [-4.168, 6.229, -8.651], [-8.292, -2.072, -8.661], [-4.171, -2.074, -8.663], [-8.31, -6.22, -8.652], [-8.296, 2.09, -8.668], [-4.137, 2.084, -8.656], [-8.304, -4.145, -7.286], [-8.299, 0.008, -7.296], [-4.155, -4.149, -7.292], [-4.15, 0.004, -7.294], [-4.158, 4.158, -7.282], [0.003, 0.005, -7.289], [-2.076, 4.155, -5.921], [-10.377, 0.001, -5.926], [-6.228, -4.155, -5.921], [-6.225, 0.001, -5.923], [-6.234, 4.153, -5.92], [-2.075, -0.001, -5.924], [-2.077, 2.077, -4.323], [-10.385, -2.077, -4.323], [-6.231, -6.231, -4.323], [-6.231, -2.077, -4.323], [-6.231, 2.077, -4.323], [-2.077, -2.077, -4.323], [-8.308, -6.231, -2.726], [-8.308, -2.077, -2.726], [-8.308, 2.077, -2.726], [-4.154, -2.077, -2.726], [-4.154, 2.077, -2.726], [-4.154, 6.231, -2.726], [-8.308, -4.154, -1.363], [-8.308, 0.0, -1.363], [-4.154, -4.154, -1.363], [-4.154, 0.0, -1.363], [-4.154, 4.154, -1.363], [0.0, 0.0, -1.363], [-2.077, 4.154, 0.0], [-10.385, 0.0, 0.0], [-6.231, -4.154, 0.0], [-6.231, 0.0, 0.0], [-6.231, 4.154, 0.0], [-2.077, 0.0, 0.0], [-2.077, 2.077, 1.597], [-10.385, -2.077, 1.597], [-6.231, -6.231, 1.597], [-6.231, -2.077, 1.597], [-6.231, 2.077, 1.597], [-2.077, -2.077, 1.597], [-8.308, -6.231, 3.195], [-8.308, -2.077, 3.195], [-8.308, 2.077, 3.195], [-4.154, -2.077, 3.195], [-4.154, 2.077, 3.195], [-4.154, 6.231, 3.195], [-8.308, -4.154, 4.557], [-8.308, 0.0, 4.557], [-4.154, -4.154, 4.557], [-4.154, 0.0, 4.557], [-4.154, 4.154, 4.557], [0.0, 0.0, 4.557], [-2.072, 4.165, 5.93], [-10.383, -0.015, 5.931], [-6.234, -4.165, 5.928], [-6.232, -0.02, 5.927], [-6.234, 4.164, 5.922], [-2.076, -0.005, 5.927], [-6.249, 2.074, 7.488], [-2.077, 2.082, 7.506], [-6.235, -6.246, 7.519], [-2.087, -2.076, 7.533], [-6.233, -2.097, 7.534], [-10.37, -2.078, 7.552], [-8.307, 2.06, 9.116], [-4.173, 2.085, 9.073], [-8.291, -2.073, 9.176], [-4.162, -2.098, 9.142], [-8.312, -6.254, 9.121], [-4.157, 6.227, 9.14], [-8.292, 4.11, 10.496], [-8.293, 0.025, 10.532], [-4.188, 0.026, 10.432], [-8.296, -4.188, 10.488], [-0.039, -0.008, 10.507], [-4.172, 4.131, 10.468], [-6.213, -4.194, 11.87], [-10.403, 0.047, 11.889], [-6.186, 0.136, 11.912], [-2.164, -0.034, 11.822], [-2.093, 4.055, 11.831], [-6.208, 4.076, 11.91], [-5.967, -2.043, 13.362], [-10.161, 2.091, 13.592], [-10.376, -2.126, 13.312], [-2.353, -2.118, 13.457], [-6.0, 2.132, 13.421], [-2.159, 2.003, 13.488], [-4.536, 7.197, 15.052], [-8.231, -2.401, 15.088], [-8.397, -6.778, 15.118], [-4.147, 2.174, 15.353], [-7.916, 1.926, 15.155], [-7.252, -4.59, 15.924], [-6.389, 4.06, 16.006], [-6.746, -0.369, 15.864], [-4.279, -2.298, 15.468], [-10.79, -2.353, 15.986], [-4.896, -4.494, 16.746], [-10.637, 0.17, 16.332], [-4.184, -0.105, 16.702], [-3.128, 3.637, 17.211], [-1.635, 0.083, 17.169], [-7.266, -1.689, 17.971], [-8.705, -6.048, 17.709], [-5.886, 1.892, 17.41], [-4.965, 5.818, 17.308], [-9.112, -3.434, 17.536], [-8.523, 0.869, 17.572], [-7.454, 4.936, 18.528], [-8.92, 2.664, 19.29], [-9.598, -1.516, 19.37], [-3.264, -0.855, 19.186], [-2.072, 2.919, 19.822], [-6.112, -3.376, 19.569], [-11.185, 0.53, 18.899], [-5.434, 0.542, 19.511], [-4.263, 4.543, 19.465], [-7.683, -5.302, 20.126], [-4.874, 7.274, 19.715], [-7.133, -1.021, 20.497], [-6.291, 3.113, 20.077], [-10.588, -3.117, 21.172], [-3.174, 0.997, 21.085], [-9.317, -0.205, 21.709], [-3.914, -2.914, 21.139], [-7.596, -7.548, 21.41], [-4.938, 5.705, 21.916], [-6.274, -2.705, 22.342], [-5.478, 1.562, 22.137]]}, "structure_relaxed_in_r2scan": {"lattice_angstrom": [[-4.154, 8.308, 0.0], [-8.308, -8.308, 0.0], [-4.839, -3.346, 39.014]], "species": ["Ga", "Ga", "Ga", "Ga", "Ga", "Ga", "Ga", "Ga", "Ga", "Ga", "Ga", "Ga", "Ga", "Ga", "Ga", "Ga", "Ga", "Ga", "Ga", "Ga", "Ga", "As", "As", "As", "As", "As", "As", "In", "In", "In", "In", "In", "In", "As", "As", "As", "As", "As", "As", "Ga", "Ga", "Ga", "Ga", "Ga", "Ga", "As", "As", "As", "As", "As", "As", "In", "In", "In", "In", "In", "In", "As", "As", "As", "As", "As", "As", "Ga", "Ga", "Ga", "Ga", "Ga", "Ga", "As", "As", "As", "As", "As", "As", "In", "In", "In", "In", "In", "In", "As", "As", "As", "As", "As", "As", "Ga", "Ga", "Ga", "Ga", "Ga", "Ga", "As", "As", "As", "As", "As", "As", "In", "In", "In", "In", "In", "In", "As", "As", "As", "As", "As", "As", "Ga", "Ga", "Ga", "Ga", "Ga", "Ga", "As", "As", "As", "As", "As", "As", "In", "In", "In", "In", "Ga", "In", "Ga", "Ga", "Ga", "Ga", "Ga", "Ga", "Ga", "Ga", "Ga", "Ga", "Ga", "Ga", "Ga", "Ga", "Ga", "Ga", "Ga", "Ga", "Ga", "Ga", "Ga", "Ga", "Ga", "Ga", "Ga", "Ga", "Ga", "Ga", "Ga", "Ga", "Ga", "Ga", "Ga", "Ga", "Ga", "Ga", "Ga", "Ga", "Ga", "Ga", "Ga", "Ga"], "cartesian_positions_angstrom": [[-3.718, 5.49, -17.23], [-6.413, 2.108, -15.859], [-6.333, -6.056, -16.369], [-6.101, -1.812, -16.161], [-4.636, -4.077, -15.96], [-2.174, 3.029, -15.922], [-3.907, -0.008, -15.997], [-10.152, -1.212, -16.18], [-2.019, -1.944, -16.262], [-8.352, -6.402, -14.844], [-8.177, -1.994, -14.765], [-8.595, 1.986, -14.564], [-3.933, -2.099, -14.503], [-4.2, 2.236, -14.626], [-3.97, 6.289, -14.771], [-8.318, -4.145, -13.41], [-8.382, -0.057, -13.2], [-8.304, -8.312, -13.241], [-4.125, 4.282, -13.22], [-4.162, 0.072, -13.195], [-8.299, 4.121, -13.136], [-10.427, -0.037, -11.807], [-2.073, 0.008, -11.86], [-6.28, -4.18, -11.897], [-10.338, -4.147, -11.894], [-6.196, 4.168, -11.832], [-6.261, 0.032, -11.874], [-10.384, -2.116, -10.22], [-2.11, -2.06, -10.226], [-6.208, 2.082, -10.226], [-2.059, 2.098, -10.258], [-6.236, -2.079, -10.29], [-10.382, 2.072, -10.246], [-4.169, 6.223, -8.641], [-8.293, -2.078, -8.647], [-4.187, -2.078, -8.642], [-8.303, -6.227, -8.64], [-8.302, 2.082, -8.647], [-4.131, 2.083, -8.638], [-8.304, -4.151, -7.28], [-8.304, 0.002, -7.288], [-4.158, -4.156, -7.28], [-4.155, 0.001, -7.283], [-4.158, 4.156, -7.273], [0.003, -0.002, -7.285], [-2.076, 4.156, -5.919], [-10.381, 0.0, -5.924], [-6.231, -4.155, -5.917], [-6.23, 0.002, -5.92], [-6.236, 4.154, -5.918], [-2.077, -0.002, -5.922], [-2.077, 2.077, -4.323], [-10.385, -2.077, -4.323], [-6.231, -6.231, -4.323], [-6.231, -2.077, -4.323], [-6.231, 2.077, -4.323], [-2.077, -2.077, -4.323], [-8.308, -6.231, -2.726], [-8.308, -2.077, -2.726], [-8.308, 2.077, -2.726], [-4.154, -2.077, -2.726], [-4.154, 2.077, -2.726], [-4.154, 6.231, -2.726], [-8.308, -4.154, -1.363], [-8.308, 0.0, -1.363], [-4.154, -4.154, -1.363], [-4.154, 0.0, -1.363], [-4.154, 4.154, -1.363], [0.0, 0.0, -1.363], [-2.077, 4.154, 0.0], [-10.385, 0.0, 0.0], [-6.231, -4.154, 0.0], [-6.231, 0.0, 0.0], [-6.231, 4.154, 0.0], [-2.077, 0.0, 0.0], [-2.077, 2.077, 1.597], [-10.385, -2.077, 1.597], [-6.231, -6.231, 1.597], [-6.231, -2.077, 1.597], [-6.231, 2.077, 1.597], [-2.077, -2.077, 1.597], [-8.308, -6.231, 3.195], [-8.308, -2.077, 3.195], [-8.308, 2.077, 3.195], [-4.154, -2.077, 3.195], [-4.154, 2.077, 3.195], [-4.154, 6.231, 3.195], [-8.308, -4.154, 4.557], [-8.308, 0.0, 4.557], [-4.154, -4.154, 4.557], [-4.154, 0.0, 4.557], [-4.154, 4.154, 4.557], [0.0, 0.0, 4.557], [-2.074, 4.167, 5.923], [-10.384, -0.009, 5.926], [-6.236, -4.162, 5.918], [-6.234, -0.021, 5.919], [-6.237, 4.164, 5.914], [-2.078, -0.002, 5.921], [-6.251, 2.073, 7.484], [-2.085, 2.084, 7.507], [-6.239, -6.237, 7.519], [-2.09, -2.075, 7.529], [-6.238, -2.098, 7.531], [-10.374, -2.076, 7.546], [-8.309, 2.074, 9.109], [-4.183, 2.081, 9.073], [-8.296, -2.075, 9.167], [-4.167, -2.105, 9.136], [-8.32, -6.24, 9.114], [-4.162, 6.222, 9.127], [-8.282, 4.116, 10.511], [-8.302, 0.03, 10.513], [-4.203, 0.017, 10.432], [-8.308, -4.182, 10.496], [-0.052, -0.005, 10.482], [-4.198, 4.131, 10.466], [-6.216, -4.197, 11.874], [-10.418, 0.044, 11.846], [-6.213, 0.144, 11.895], [-2.162, -0.031, 11.792], [-2.12, 4.062, 11.813], [-6.211, 4.088, 11.933], [-6.031, -2.035, 13.371], [-10.212, 2.063, 13.58], [-10.424, -2.116, 13.311], [-2.314, -2.078, 13.49], [-5.992, 2.124, 13.444], [-2.161, 2.001, 13.47], [-4.48, 7.243, 15.082], [-8.291, -2.43, 15.058], [-8.429, -6.755, 15.162], [-4.152, 2.057, 15.365], [-7.959, 1.936, 15.146], [-7.272, -4.599, 15.969], [-6.531, 4.134, 16.077], [-6.737, -0.349, 15.758], [-4.284, -2.21, 15.462], [-10.765, -2.3, 16.054], [-4.929, -4.446, 16.788], [-10.513, 0.246, 16.247], [-4.252, -0.096, 16.847], [-3.034, 3.589, 17.135], [-1.638, 0.034, 17.219], [-7.088, -1.578, 17.96], [-8.929, -5.948, 17.68], [-5.87, 2.042, 17.494], [-4.878, 5.76, 17.251], [-9.009, -3.326, 17.563], [-8.412, 0.856, 17.614], [-7.445, 4.898, 18.588], [-9.036, 2.632, 19.306], [-9.583, -1.447, 19.266], [-3.159, -0.876, 19.285], [-2.105, 2.924, 19.883], [-6.121, -3.371, 19.539], [-11.134, 0.687, 18.751], [-5.335, 0.528, 19.452], [-4.233, 4.494, 19.417], [-7.712, -5.333, 20.066], [-4.7, 7.271, 19.611], [-7.081, -0.979, 20.498], [-6.308, 3.131, 20.164], [-10.588, -3.068, 21.171], [-3.21, 1.006, 21.157], [-9.356, -0.306, 21.636], [-3.906, -2.974, 21.187], [-7.614, -7.608, 21.351], [-4.907, 5.671, 21.836], [-6.293, -2.75, 22.249], [-5.526, 1.469, 22.126]]}}, {"contact_face": "(021)", "contact_strains_percent": [5.5, -7.0], "area_angstrom2": 103.5, "formula": "As48Ga92In30", "electron_barrier_eV": 0.11, "hole_barrier_eV": 0.41, "interface_energy_J_per_m2": 0.54, "k_mesh": [4, 2, 1], "largest_force_eV_per_angstrom": 0.051, "relaxation_settled": true, "thickest_mixed_layer_angstrom": 0.0, "contact_atoms": 68, "contact_atoms_over_3.6_angstrom_from_the_semiconductors": 40, "structure_from_the_learned_potential": {"lattice_angstrom": [[-8.308, 0.0, 0.0], [-4.154, -12.462, 0.0], [4.821, 3.783, 38.681]], "species": ["Ga", "Ga", "Ga", "Ga", "Ga", "Ga", "Ga", "Ga", "Ga", "Ga", "Ga", "Ga", "Ga", "Ga", "Ga", "Ga", "Ga", "Ga", "Ga", "In", "In", "In", "In", "In", "Ga", "As", "As", "As", "As", "As", "As", "Ga", "Ga", "Ga", "Ga", "Ga", "Ga", "As", "As", "As", "As", "As", "As", "In", "In", "In", "In", "In", "In", "As", "As", "As", "As", "As", "As", "Ga", "Ga", "Ga", "Ga", "Ga", "Ga", "As", "As", "As", "As", "As", "As", "In", "In", "In", "In", "In", "In", "As", "As", "As", "As", "As", "As", "Ga", "Ga", "Ga", "Ga", "Ga", "Ga", "As", "As", "As", "As", "As", "As", "In", "In", "In", "In", "In", "In", "As", "As", "As", "As", "As", "As", "Ga", "Ga", "Ga", "Ga", "Ga", "Ga", "As", "As", "As", "As", "As", "As", "Ga", "Ga", "Ga", "Ga", "In", "In", "In", "In", "Ga", "In", "In", "In", "Ga", "Ga", "Ga", "Ga", "Ga", "Ga", "Ga", "Ga", "Ga", "Ga", "Ga", "Ga", "Ga", "Ga", "Ga", "Ga", "Ga", "Ga", "Ga", "Ga", "Ga", "Ga", "Ga", "Ga", "Ga", "Ga", "Ga", "Ga", "Ga", "Ga", "Ga", "Ga", "Ga", "Ga", "Ga", "Ga", "Ga", "Ga", "Ga", "Ga", "Ga", "Ga", "Ga"], "cartesian_positions_angstrom": [[-6.881, -2.414, -13.992], [-3.82, -8.224, -13.631], [-10.336, -10.419, -13.658], [-4.568, -4.347, -13.596], [-6.406, -10.491, -13.486], [-8.273, -12.38, -13.216], [-4.35, -1.94, -14.824], [-10.832, -6.052, -14.148], [-8.614, -4.516, -13.552], [-1.954, -2.058, -13.363], [-8.129, -8.428, -13.327], [-6.659, -6.245, -13.457], [-4.043, -12.545, -13.266], [-5.786, -8.301, -12.054], [-6.502, -4.074, -11.938], [-2.444, -4.281, -12.072], [-10.143, -8.515, -11.863], [-6.134, -12.477, -11.769], [-10.335, -12.196, -11.74], [-6.236, -6.26, -10.262], [-10.406, -6.297, -10.31], [-6.289, -2.006, -10.278], [-2.156, -2.194, -10.21], [-6.128, -10.263, -10.206], [-10.352, -10.335, -10.062], [-8.331, -6.239, -8.688], [-8.344, -2.092, -8.657], [-8.316, -10.352, -8.699], [-4.027, -10.361, -8.635], [-4.148, -6.228, -8.668], [-4.232, -2.086, -8.642], [-8.302, -8.297, -7.291], [-8.308, -4.164, -7.294], [-4.135, -8.287, -7.27], [-4.167, -4.16, -7.278], [-4.149, 0.018, -7.306], [0.002, -0.003, -7.289], [-10.368, -8.302, -5.915], [-2.079, -4.157, -5.928], [-6.225, -8.309, -5.928], [-6.24, -4.162, -5.921], [-6.223, -0.002, -5.93], [-2.077, 0.008, -5.934], [-10.385, -10.385, -4.323], [-2.077, -6.231, -4.323], [-6.231, -10.385, -4.323], [-6.231, -6.231, -4.323], [-6.231, -2.077, -4.323], [-2.077, -2.077, -4.323], [-8.308, -10.385, -2.726], [-8.308, -6.231, -2.726], [-4.154, -10.385, -2.726], [-4.154, -6.231, -2.726], [-4.154, -2.077, -2.726], [-8.308, -2.077, -2.726], [-8.308, -8.308, -1.363], [-8.308, -4.154, -1.363], [-4.154, -8.308, -1.363], [-4.154, -4.154, -1.363], [-4.154, 0.0, -1.363], [0.0, 0.0, -1.363], [-10.385, -8.308, 0.0], [-2.077, -4.154, 0.0], [-6.231, -8.308, 0.0], [-6.231, -4.154, 0.0], [-6.231, 0.0, 0.0], [-2.077, 0.0, 0.0], [-10.385, -10.385, 1.597], [-2.077, -6.231, 1.597], [-6.231, -10.385, 1.597], [-6.231, -6.231, 1.597], [-6.231, -2.077, 1.597], [-2.077, -2.077, 1.597], [-8.308, -10.385, 3.195], [-8.308, -6.231, 3.195], [-4.154, -10.385, 3.195], [-4.154, -6.231, 3.195], [-4.154, -2.077, 3.195], [-8.308, -2.077, 3.195], [-8.308, -8.308, 4.557], [-8.308, -4.154, 4.557], [-4.154, -8.308, 4.557], [-4.154, -4.154, 4.557], [-4.154, 0.0, 4.557], [0.0, 0.0, 4.557], [-10.386, -8.306, 5.92], [-2.077, -4.151, 5.932], [-6.231, -8.305, 5.932], [-6.23, -4.163, 5.93], [-6.23, -0.011, 5.924], [-2.078, -0.015, 5.928], [-10.382, -10.387, 7.502], [-2.089, -6.232, 7.519], [-6.247, -10.394, 7.509], [-6.241, -2.087, 7.523], [-2.068, -2.082, 7.546], [-6.223, -6.231, 7.541], [-4.155, -10.366, 9.085], [-8.322, -6.276, 9.12], [-4.165, -2.083, 9.137], [-8.318, -10.425, 9.124], [-8.296, -2.089, 9.151], [-4.142, -6.198, 9.16], [-12.444, -12.418, 10.454], [-4.126, -8.308, 10.461], [-8.307, -4.212, 10.476], [-8.315, -8.36, 10.476], [-4.144, -4.113, 10.544], [-4.187, -0.03, 10.508], [-6.222, -12.443, 11.834], [-6.211, -8.355, 11.853], [-6.252, -4.219, 11.903], [-10.378, -8.371, 11.869], [-2.036, -4.075, 11.929], [-10.416, -12.437, 11.922], [-6.207, -6.293, 13.204], [-1.582, -1.988, 13.228], [-6.19, -10.401, 13.255], [-10.482, -10.38, 13.28], [-7.08, -2.098, 13.356], [-2.125, -6.251, 13.469], [-4.1, -2.486, 14.713], [-8.333, -10.348, 14.943], [-4.125, -10.758, 14.777], [-8.066, -6.1, 15.202], [-4.347, -6.667, 15.21], [-1.744, -0.388, 15.535], [-5.81, -8.905, 15.811], [-6.882, -2.41, 16.047], [-2.794, -4.879, 17.036], [-11.342, -12.31, 16.636], [-4.592, -0.152, 16.414], [-8.689, -4.068, 17.041], [-8.107, -8.366, 16.949], [-5.419, -4.489, 16.546], [-2.225, -7.667, 17.133], [-4.058, -2.308, 17.812], [-3.7, -9.742, 17.149], [-7.004, -6.129, 18.032], [-1.935, -0.632, 18.261], [-5.844, -9.131, 18.585], [-8.544, -12.171, 18.912], [-7.926, -1.985, 18.528], [-2.669, -6.264, 19.342], [-8.29, -9.485, 19.252], [-12.354, -11.676, 19.042], [-1.982, -2.96, 19.438], [-5.346, -6.989, 19.936], [-3.268, -8.791, 19.7], [-6.389, -11.328, 20.293], [-5.771, -1.844, 19.828], [-8.602, -4.918, 19.675], [-4.712, -4.561, 19.067], [-10.319, -11.097, 20.395], [-4.942, -9.503, 21.696], [-9.383, -13.735, 22.313], [-7.756, -4.33, 22.193], [-1.514, -6.091, 21.706], [-9.318, -8.661, 21.427], [-3.948, -12.376, 21.904], [-2.81, -2.572, 21.814], [-5.495, -6.602, 22.399], [-3.164, -7.898, 22.955], [-7.072, -12.475, 22.568], [-5.344, -3.957, 21.474], [-7.903, -6.705, 23.51], [-7.227, -9.312, 22.843], [-9.436, -11.028, 22.76], [-0.456, -2.14, 23.01], [-3.397, -4.898, 22.906]]}, "structure_relaxed_in_r2scan": {"lattice_angstrom": [[-8.308, 0.0, 0.0], [-4.154, -12.462, 0.0], [4.699, 3.739, 38.765]], "species": ["Ga", "Ga", "Ga", "Ga", "Ga", "Ga", "Ga", "Ga", "Ga", "Ga", "Ga", "Ga", "Ga", "Ga", "Ga", "Ga", "Ga", "Ga", "Ga", "In", "In", "In", "In", "In", "Ga", "As", "As", "As", "As", "As", "As", "Ga", "Ga", "Ga", "Ga", "Ga", "Ga", "As", "As", "As", "As", "As", "As", "In", "In", "In", "In", "In", "In", "As", "As", "As", "As", "As", "As", "Ga", "Ga", "Ga", "Ga", "Ga", "Ga", "As", "As", "As", "As", "As", "As", "In", "In", "In", "In", "In", "In", "As", "As", "As", "As", "As", "As", "Ga", "Ga", "Ga", "Ga", "Ga", "Ga", "As", "As", "As", "As", "As", "As", "In", "In", "In", "In", "In", "In", "As", "As", "As", "As", "As", "As", "Ga", "Ga", "Ga", "Ga", "Ga", "Ga", "As", "As", "As", "As", "As", "As", "Ga", "Ga", "Ga", "Ga", "In", "In", "In", "In", "Ga", "In", "In", "In", "Ga", "Ga", "Ga", "Ga", "Ga", "Ga", "Ga", "Ga", "Ga", "Ga", "Ga", "Ga", "Ga", "Ga", "Ga", "Ga", "Ga", "Ga", "Ga", "Ga", "Ga", "Ga", "Ga", "Ga", "Ga", "Ga", "Ga", "Ga", "Ga", "Ga", "Ga", "Ga", "Ga", "Ga", "Ga", "Ga", "Ga", "Ga", "Ga", "Ga", "Ga", "Ga", "Ga"], "cartesian_positions_angstrom": [[-6.748, -2.255, -13.926], [-4.147, -8.371, -13.522], [-10.15, -10.447, -13.684], [-4.31, -4.205, -13.595], [-6.473, -10.425, -13.656], [-8.24, -12.486, -13.26], [-4.275, -1.916, -15.065], [-10.341, -6.29, -13.842], [-8.464, -4.25, -13.541], [-1.91, -2.061, -13.486], [-8.384, -8.369, -13.409], [-6.753, -6.276, -13.563], [-4.024, -12.485, -13.342], [-6.19, -8.362, -12.023], [-6.271, -4.114, -12.026], [-2.3, -4.238, -12.064], [-10.442, -8.465, -11.931], [-6.091, -12.453, -11.873], [-10.33, -12.257, -11.798], [-6.209, -6.252, -10.29], [-10.4, -6.231, -10.269], [-6.253, -2.068, -10.298], [-2.116, -2.145, -10.241], [-6.218, -10.348, -10.189], [-10.402, -10.347, -10.14], [-8.301, -6.251, -8.68], [-8.317, -2.098, -8.661], [-8.395, -10.372, -8.686], [-4.068, -10.383, -8.654], [-4.158, -6.242, -8.64], [-4.197, -2.086, -8.643], [-8.314, -8.315, -7.292], [-8.307, -4.169, -7.298], [-4.146, -8.318, -7.272], [-4.162, -4.156, -7.278], [-4.176, 0.007, -7.3], [-0.008, -0.014, -7.295], [-10.381, -8.304, -5.912], [-2.076, -4.157, -5.925], [-6.234, -8.312, -5.926], [-6.239, -4.161, -5.917], [-6.243, -0.004, -5.921], [-2.091, 0.007, -5.934], [-10.385, -10.385, -4.323], [-2.077, -6.231, -4.323], [-6.231, -10.385, -4.323], [-6.231, -6.231, -4.323], [-6.231, -2.077, -4.323], [-2.077, -2.077, -4.323], [-8.308, -10.385, -2.726], [-8.308, -6.231, -2.726], [-4.154, -10.385, -2.726], [-4.154, -6.231, -2.726], [-4.154, -2.077, -2.726], [-8.308, -2.077, -2.726], [-8.308, -8.308, -1.363], [-8.308, -4.154, -1.363], [-4.154, -8.308, -1.363], [-4.154, -4.154, -1.363], [-4.154, 0.0, -1.363], [0.0, 0.0, -1.363], [-10.385, -8.308, 0.0], [-2.077, -4.154, 0.0], [-6.231, -8.308, 0.0], [-6.231, -4.154, 0.0], [-6.231, 0.0, 0.0], [-2.077, 0.0, 0.0], [-10.385, -10.385, 1.597], [-2.077, -6.231, 1.597], [-6.231, -10.385, 1.597], [-6.231, -6.231, 1.597], [-6.231, -2.077, 1.597], [-2.077, -2.077, 1.597], [-8.308, -10.385, 3.195], [-8.308, -6.231, 3.195], [-4.154, -10.385, 3.195], [-4.154, -6.231, 3.195], [-4.154, -2.077, 3.195], [-8.308, -2.077, 3.195], [-8.308, -8.308, 4.557], [-8.308, -4.154, 4.557], [-4.154, -8.308, 4.557], [-4.154, -4.154, 4.557], [-4.154, 0.0, 4.557], [0.0, 0.0, 4.557], [-10.39, -8.3, 5.912], [-2.08, -4.146, 5.926], [-6.233, -8.296, 5.924], [-6.233, -4.154, 5.929], [-6.232, -0.002, 5.915], [-2.08, -0.006, 5.921], [-10.389, -10.38, 7.496], [-2.107, -6.23, 7.514], [-6.255, -10.384, 7.502], [-6.25, -2.071, 7.522], [-2.081, -2.073, 7.537], [-6.234, -6.225, 7.54], [-4.165, -10.355, 9.07], [-8.34, -6.268, 9.106], [-4.175, -2.056, 9.126], [-8.328, -10.41, 9.107], [-8.314, -2.059, 9.132], [-4.158, -6.192, 9.154], [-12.469, -12.393, 10.46], [-4.143, -8.306, 10.457], [-8.338, -4.187, 10.439], [-8.331, -8.351, 10.468], [-4.172, -4.096, 10.523], [-4.199, 0.0, 10.51], [-6.247, -12.406, 11.842], [-6.23, -8.356, 11.839], [-6.295, -4.188, 11.854], [-10.393, -8.372, 11.857], [-2.065, -4.026, 11.879], [-10.436, -12.436, 11.894], [-6.158, -6.27, 13.147], [-1.573, -1.957, 13.249], [-6.222, -10.377, 13.314], [-10.475, -10.393, 13.276], [-7.074, -2.089, 13.383], [-2.111, -6.206, 13.414], [-3.95, -2.785, 14.879], [-8.411, -10.458, 15.064], [-4.062, -10.767, 14.903], [-8.016, -6.161, 15.195], [-4.349, -6.525, 15.21], [-1.89, -0.319, 15.555], [-5.861, -8.816, 15.764], [-6.595, -2.248, 15.997], [-2.804, -4.623, 17.008], [-11.596, -12.307, 16.937], [-4.8, -0.254, 16.486], [-8.524, -4.019, 16.815], [-8.183, -8.402, 16.932], [-5.68, -4.565, 16.617], [-2.283, -7.517, 17.048], [-3.681, -2.168, 17.981], [-3.787, -9.594, 17.176], [-7.006, -6.242, 18.246], [-1.548, -0.52, 18.348], [-6.033, -9.026, 18.614], [-9.047, -12.037, 18.968], [-7.787, -2.203, 18.555], [-2.642, -6.143, 19.255], [-8.58, -9.513, 19.249], [-12.262, -11.189, 19.385], [-1.774, -2.697, 19.773], [-5.105, -7.045, 19.988], [-2.914, -8.75, 19.615], [-6.633, -11.296, 20.085], [-5.602, -2.079, 19.771], [-8.664, -4.851, 19.567], [-4.745, -4.606, 19.02], [-10.68, -12.42, 21.039], [-4.884, -9.489, 21.492], [-9.097, -13.994, 22.564], [-7.695, -4.555, 22.118], [-1.544, -6.016, 21.682], [-9.206, -8.528, 21.528], [-4.488, -12.824, 22.384], [-2.322, -2.431, 22.239], [-5.395, -6.586, 22.459], [-3.092, -8.0, 22.934], [-7.053, -12.243, 22.503], [-5.301, -4.032, 21.502], [-7.844, -6.819, 23.548], [-7.124, -9.389, 22.801], [-9.434, -10.905, 22.698], [0.077, -2.587, 23.629], [-3.335, -4.763, 22.919]]}}], "notes_on_the_results": {"notes": ["at electron barriers under 0.17 eV the Fermi level is inside r²SCAN's own conduction band, whose electrons may hold the barrier up", "in cells 2, 3 and 4 the thin contact has sheared, changed its structure or lost its order, as most atoms in its middle have left its crystal's sites, and the interface energy includes what that gained", "along (001) this ordered alloy is a stack of pure planes, and the search tried only three of each face's four endings, so which parent compound's layer meets the contact, and a surplus of up to a plane, may come from that limit or from only a slight preference", "the calculated gap is 0.2 to 0.4 eV narrower than the measured one"]}, "run_times": ["structure search with the learned potential PET-MAD, 12 runs (87 to 180 atoms): 344 to 1,157 s each on 16 vCPUs (AMD EPYC, Intel Xeon).", "r²SCAN relaxation in our DFT code, 2 runs (142 to 161 atoms): 206 to 350 s each on 16 vCPUs (AMD EPYC).", "r²SCAN single point in our DFT code (142 atoms): 591 s on 60 vCPUs (AMD EPYC).", "r²SCAN single point in our DFT code, 3 runs (161 to 171 atoms): 78 to 245 s each on 60 vCPUs (Intel Xeon).", "r²SCAN relaxation in our DFT code, 2 runs (170 to 171 atoms): 315 to 420 s each on 60 vCPUs (AMD EPYC)."]}